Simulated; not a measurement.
{"material": "amorphous SiO₂/largely crystalline HfO₂ with an oxide layer of 50% Ge and 50% Ra", "family": "dipole layers between amorphous silica and largely crystalline hafnia", "design": {"dopant": "Ra", "codopant": "Ge", "share": 50}, "added_cations_1e14_per_cm2": {"Ge": 3.63, "Ra": 3.63}, "method": "Learned potentials made this structure. NEP89 quenched the two films, and PET-MAD relaxed them, and then, with every mass set to 25 u, melted the middle of the stack at 5000 K, held it at 3200 K for 4.5 ps, cooled it to 1400 K in 9 ps and then to 100 K, and relaxed it. r²SCAN at 500 eV (PAW, Γ point, dipole correction) then relaxed it for up to 12 steps, towards 0.12 eV/Å. Atoms tagged 0 stayed where the potentials put them, and those tagged 2 moved as one body. The undoped stacks' and crystalline oxides' values were calculated beforehand in the DFT code, with the same PAW files. A threshold shift is the vacuum step of a blank, which is the same stack with a layer of HfO₂, less this stack's.", "check_against_measurements": "This method missed its check: for six elements, differences between mean shifts were 0.32 V off, where 0.25 was allowed and predicting no change gives 0.44. That supports a large change's direction, and not its size. The other quantities are unchecked. No measured shift was compared for Ge. No measured shift was compared for Ra.", "limits": "There is no silicon channel, gate metal or fixed charge, and the layer was put at the interface by hand. The potentials have no explicit long-range electrostatics. PET-MAD's energies favour large dipoles more than r²SCAN's do, so it probably exaggerates differences between layers. The slab's free faces can set its gap. The melt's height is fixed by an assumed volume for each oxide, which the added thickness mostly repeats.", "note": "This is one small glass. Its step scatters from glass to glass by 0.6 to 1.2 V, depending on the layer, so only the mean of many is a prediction. A state's shares are as the DFT code divides it among the atoms, and another division would give other shares.", "zero_of_the_shifts": "The blank only adds HfO₂ to HfO₂, which should shift nothing, yet its vacuum step lies 0.26 ± 0.05 V from that of the stack with no layer, for an unknown cause. So the zero of these shifts is unsure by about that much, and those from the blank were mostly more negative than the measured ones.", "threshold_shift_of_all_cells_V": {"mean": -0.895, "standard_error": 0.082, "cells": 118, "mean_from_the_stack_with_no_layer": -0.644}, "r2SCAN": {"vacuum_step_hafnia_less_silica_eV": -1.874, "slab_gap_eV": 3.795, "highest_filled_state_shares": {"O": 0.94, "Si": 0.0, "Hf": 0.04, "Ge": 0.0, "Ra": 0.02}, "lowest_empty_state_shares": {"O": 0.55, "Si": 0.01, "Hf": 0.26, "Ge": 0.08, "Ra": 0.1}, "threshold_shift_V": 0.819, "largest_force_left_eV_per_angstrom": 0.078, "dopants": {"Ge": {"effective_coordination_number": 4.81, "oxygen_bond_angstrom": 1.828, "share_of_its_oxygens_on_Si": 0.18, "share_of_its_oxygens_on_Hf": 0.59}, "Ra": {"effective_coordination_number": 5.54, "oxygen_bond_angstrom": 2.788, "share_of_its_oxygens_on_Si": 0.25, "share_of_its_oxygens_on_Hf": 0.55}}, "Si_O_Si_bridges": 47, "oxygens_on_one_Si": 3, "O_O_bonds": 0}, "structure_from_the_learned_potentials": {"cell_angstrom": [10.5, 10.5, 30.0], "elements": "O Si O O O Si Si Si Si O O Si O O Si O O Si O O O Si O O O O O Si Si Si O O O O O Si O Si O Si O O O Si Si O O O Si Si O O Si O Si O O O O O O Si O O Si O O O O O O Si Hf O O Hf O Hf O Hf O O Hf O Hf O O O O O Hf Hf Hf O O Hf O O O Hf O Hf O Hf O O O O Hf Hf Hf Hf O Hf O O O Hf O O O O O Hf O Hf O O O O Hf O O O O Hf O O O O O Hf O O O O Ge O O O Ra O O O O Ge Ra O O O Ra Ge Ra Ge", "tags": "00010110100001111010110111100011010001011100000110011110100001100101011122221121112222111111222122112222111122111222211221212211111221112122221111111111111111111111", "positions_angstrom": [[9.705, 2.914, 5.449], [5.353, 4.503, 6.86], [2.316, 9.972, 5.973], [6.138, 3.695, 10.757], [0.91, 6.389, 7.789], [9.213, 6.271, 12.138], [2.099, 9.993, 11.878], [0.956, 6.766, 6.19], [1.601, 7.081, 11.791], [6.154, 0.969, 8.055], [7.594, 1.298, 5.887], [10.492, 2.656, 8.599], [0.578, 3.699, 7.504], [7.556, 8.79, 9.947], [4.896, 2.715, 11.121], [1.487, 7.257, 10.185], [2.182, 10.084, 10.281], [9.18, 1.547, 6.225], [5.456, 10.142, 10.246], [6.654, 5.392, 6.48], [3.497, 10.432, 12.536], [7.845, 8.754, 13.378], [1.204, 1.643, 8.977], [0.796, 0.231, 12.481], [9.094, 4.648, 12.24], [5.391, 1.943, 12.467], [0.203, 6.728, 12.523], [7.882, 5.614, 7.486], [3.874, 9.891, 6.51], [2.011, 6.292, 8.975], [8.283, 7.132, 13.213], [6.378, 6.287, 10.119], [5.508, 2.968, 6.342], [2.613, 5.862, 12.08], [10.183, 0.298, 5.876], [0.75, 9.684, 6.439], [4.953, 0.424, 5.807], [7.665, 7.234, 9.727], [9.308, 1.839, 7.824], [2.354, 4.466, 11.281], [10.096, 0.006, 10.323], [3.612, 3.552, 11.581], [0.666, 5.363, 5.367], [6.073, 1.426, 6.489], [3.725, 6.947, 6.672], [9.153, 5.271, 6.641], [5.13, 4.514, 8.481], [2.195, 4.835, 9.691], [9.984, 3.407, 11.583], [10.303, 4.247, 6.182], [4.221, 5.457, 6.215], [9.879, 3.308, 9.959], [0.919, 0.092, 9.394], [9.106, 9.76, 13.054], [6.312, 4.747, 9.567], [3.804, 10.355, 8.074], [9.545, 2.026, 12.291], [2.442, 7.147, 5.736], [4.506, 8.368, 6.435], [0.769, 9.697, 8.072], [0.193, 8.203, 5.973], [6.867, 9.834, 10.955], [7.89, 0.516, 11.269], [7.91, 7.113, 8.136], [4.909, 0.551, 9.024], [6.613, 9.019, 12.363], [7.689, 4.542, 8.707], [4.407, 1.871, 9.829], [3.37, 6.848, 8.269], [2.078, 8.455, 12.45], [8.906, 6.701, 10.624], [9.525, 0.419, 11.827], [0.918, 6.519, 24.195], [0.909, 2.517, 22.626], [0.917, 5.042, 22.811], [4.415, 1.265, 24.207], [2.654, 3.565, 21.018], [2.752, 10.3, 18.882], [2.667, 5.368, 24.627], [0.928, 2.513, 20.624], [4.6, 3.687, 18.997], [6.325, 10.288, 17.108], [6.165, 3.928, 23.1], [6.167, 0.117, 24.633], [0.914, 1.262, 24.206], [7.913, 10.296, 22.812], [2.563, 6.948, 17.093], [6.259, 3.665, 20.902], [2.766, 8.905, 20.936], [9.641, 8.683, 20.907], [6.222, 4.909, 19.046], [6.18, 10.281, 19.201], [7.916, 6.518, 24.197], [4.412, 7.766, 22.619], [0.915, 10.297, 22.805], [1.672, 5.51, 18.173], [2.664, 2.559, 24.581], [7.911, 2.518, 22.621], [0.544, 3.531, 18.922], [9.536, 10.218, 19.264], [6.168, 7.808, 24.574], [7.915, 1.267, 24.205], [4.416, 10.293, 22.818], [2.665, 3.926, 23.105], [9.769, 1.149, 20.653], [10.196, 0.896, 17.828], [6.153, 1.164, 20.75], [0.073, 2.082, 15.493], [6.165, 9.18, 23.102], [9.664, 9.183, 23.091], [0.939, 2.42, 17.139], [4.421, 2.398, 20.473], [7.913, 8.894, 18.966], [4.416, 6.513, 24.202], [2.659, 7.811, 24.572], [9.658, 2.562, 24.583], [7.911, 7.768, 22.612], [1.062, 7.771, 20.51], [4.287, 8.838, 18.77], [9.666, 5.373, 24.625], [4.415, 5.042, 22.812], [6.49, 4.614, 17.083], [9.666, 7.813, 24.562], [4.383, 7.461, 20.396], [4.412, 2.514, 22.622], [2.664, 9.179, 23.097], [5.621, 7.602, 16.159], [0.931, 9.18, 18.991], [9.601, 3.8, 20.961], [2.641, 6.527, 19.863], [7.73, 7.597, 20.513], [9.667, 0.118, 24.623], [6.166, 5.367, 24.625], [8.146, 3.596, 18.906], [0.226, 6.062, 19.831], [7.897, 2.316, 20.506], [2.661, 0.116, 24.626], [6.07, 6.365, 20.697], [7.915, 5.045, 22.809], [0.918, 7.767, 22.608], [6.162, 2.559, 24.576], [9.664, 3.93, 23.106], [2.345, 1.138, 20.26], [8.148, 6.064, 19.245], [5.597, 0.27, 14.565], [3.852, 9.242, 16.233], [9.52, 4.796, 19.22], [2.309, 0.994, 17.333], [6.088, 8.913, 20.832], [1.04, 3.755, 11.876], [8.038, 6.408, 16.196], [7.388, 8.922, 14.926], [10.219, 5.346, 17.511], [4.492, 0.941, 18.925], [3.2, 1.729, 14.593], [4.178, 7.657, 17.247], [8.152, 1.584, 16.028], [2.3, 3.991, 17.062], [4.945, 6.513, 18.493], [7.832, 0.937, 18.94], [4.554, 2.824, 16.557], [5.667, 9.405, 15.742], [1.473, 10.163, 15.06], [4.361, 1.038, 13.554]]}, "structure_after_r2SCAN": {"cell_angstrom": [10.5, 10.5, 30.0], "elements": "O Si O O O Si Si Si Si O O Si O O Si O O Si O O O Si O O O O O Si Si Si O O O O O Si O Si O Si O O O Si Si O O O Si Si O O Si O Si O O O O O O Si O O Si O O O O O O Si Hf O O Hf O Hf O Hf O O Hf O Hf O O O O O Hf Hf Hf O O Hf O O O Hf O Hf O Hf O O O O Hf Hf Hf Hf O Hf O O O Hf O O O O O Hf O Hf O O O O Hf O O O O Hf O O O O O Hf O O O O Ge O O O Ra O O O O Ge Ra O O O Ra Ge Ra Ge", "tags": "00010110100001111010110111100011010001011100000110011110100001100101011122221121112222111111222122112222111122111222211221212211111221112122221111111111111111111111", "positions_angstrom": [[9.705, 2.914, 5.449], [5.353, 4.503, 6.86], [2.316, 9.972, 5.973], [6.126, 3.699, 10.753], [0.91, 6.389, 7.789], [9.202, 6.275, 12.135], [2.109, 10.005, 11.896], [0.956, 6.766, 6.19], [1.6, 7.083, 11.782], [6.154, 0.969, 8.055], [7.594, 1.298, 5.887], [10.492, 2.656, 8.599], [0.578, 3.699, 7.504], [7.511, 8.809, 9.917], [4.884, 2.709, 11.086], [1.49, 7.262, 10.176], [2.209, 10.1, 10.295], [9.18, 1.547, 6.225], [5.454, 10.18, 10.273], [6.654, 5.392, 6.48], [3.488, 10.373, 12.635], [7.901, 8.773, 13.376], [1.204, 1.643, 8.977], [0.821, 0.292, 12.46], [9.067, 4.649, 12.202], [5.393, 1.871, 12.373], [0.214, 6.669, 12.491], [7.882, 5.614, 7.486], [3.874, 9.891, 6.51], [2.011, 6.292, 8.975], [8.317, 7.138, 13.242], [6.373, 6.29, 10.113], [5.508, 2.968, 6.342], [2.64, 5.88, 12.069], [10.183, 0.298, 5.876], [0.75, 9.684, 6.439], [4.953, 0.424, 5.807], [7.648, 7.254, 9.722], [9.308, 1.839, 7.824], [2.363, 4.476, 11.283], [10.112, -0.017, 10.309], [3.612, 3.547, 11.584], [0.666, 5.363, 5.367], [6.073, 1.426, 6.489], [3.725, 6.947, 6.672], [9.153, 5.271, 6.641], [5.13, 4.514, 8.481], [2.204, 4.839, 9.69], [9.986, 3.419, 11.566], [10.303, 4.247, 6.182], [4.221, 5.457, 6.215], [9.887, 3.335, 9.94], [0.94, 0.088, 9.397], [9.178, 9.726, 13.0], [6.312, 4.75, 9.565], [3.804, 10.355, 8.074], [9.562, 2.035, 12.256], [2.442, 7.147, 5.736], [4.506, 8.368, 6.435], [0.769, 9.697, 8.072], [0.193, 8.203, 5.973], [6.877, 9.853, 10.963], [7.92, 0.518, 11.268], [7.91, 7.113, 8.136], [4.909, 0.551, 9.024], [6.656, 9.021, 12.369], [7.689, 4.542, 8.707], [4.385, 1.89, 9.783], [3.37, 6.848, 8.269], [2.013, 8.466, 12.452], [8.886, 6.744, 10.634], [9.567, 0.418, 11.817], [1.061, 6.598, 24.237], [1.053, 2.595, 22.668], [1.061, 5.121, 22.853], [4.559, 1.344, 24.249], [2.798, 3.657, 21.057], [2.884, 10.403, 18.86], [2.811, 5.447, 24.669], [1.069, 2.613, 20.663], [4.756, 3.771, 19.038], [6.406, 10.411, 17.125], [6.309, 4.007, 23.143], [6.311, 0.195, 24.675], [1.058, 1.34, 24.248], [8.057, 10.374, 22.854], [2.725, 6.988, 17.135], [6.406, 3.756, 20.957], [2.906, 8.982, 21.0], [9.779, 8.769, 20.953], [6.355, 4.998, 19.053], [6.322, 10.378, 19.212], [8.06, 6.596, 24.239], [4.556, 7.844, 22.661], [1.059, 10.376, 22.847], [1.831, 5.581, 18.219], [2.808, 2.637, 24.623], [8.055, 2.597, 22.663], [0.594, 3.559, 18.95], [9.676, 10.302, 19.25], [6.312, 7.886, 24.616], [8.059, 1.345, 24.247], [4.56, 10.372, 22.86], [2.809, 4.005, 23.147], [9.935, 1.24, 20.63], [10.282, 0.834, 17.694], [6.3, 1.263, 20.772], [0.147, 2.401, 15.543], [6.309, 9.258, 23.144], [9.808, 9.261, 23.133], [1.041, 2.49, 17.179], [4.575, 2.497, 20.495], [8.054, 8.981, 18.988], [4.56, 6.591, 24.244], [2.803, 7.889, 24.614], [9.802, 2.641, 24.625], [8.055, 7.846, 22.654], [1.207, 7.861, 20.548], [4.412, 8.933, 18.798], [9.81, 5.452, 24.667], [4.559, 5.12, 22.854], [6.637, 4.66, 17.129], [9.81, 7.892, 24.604], [4.53, 7.56, 20.425], [4.556, 2.593, 22.664], [2.808, 9.258, 23.139], [5.783, 7.697, 16.227], [1.076, 9.262, 19.03], [9.747, 3.888, 21.036], [2.788, 6.626, 19.917], [7.866, 7.696, 20.547], [9.811, 0.197, 24.665], [6.31, 5.445, 24.667], [8.308, 3.696, 18.965], [0.388, 6.12, 19.923], [8.048, 2.413, 20.537], [2.805, 0.195, 24.668], [6.211, 6.471, 20.752], [8.059, 5.124, 22.852], [1.062, 7.846, 22.65], [6.306, 2.638, 24.618], [9.808, 4.009, 23.148], [2.426, 1.226, 20.243], [8.296, 6.158, 19.307], [5.666, 0.336, 14.571], [3.963, 9.297, 16.254], [9.669, 4.906, 19.249], [2.418, 1.042, 17.318], [6.233, 9.021, 20.865], [1.036, 3.787, 11.868], [8.204, 6.504, 16.226], [7.509, 9.024, 14.929], [10.377, 5.49, 17.582], [4.616, 1.032, 18.982], [3.276, 1.808, 14.564], [4.322, 7.744, 17.276], [8.237, 1.684, 16.077], [2.42, 4.032, 17.17], [5.099, 6.62, 18.545], [7.976, 1.033, 18.977], [4.652, 2.819, 16.573], [5.777, 9.484, 15.76], [1.534, 10.245, 15.064], [4.401, 1.038, 13.547]]}, "run_times": ["melt and quench of 2 cells with the learned potential PET-MAD, 64 runs (164 atoms): 2,034 to 4,594 s each on 4 vCPUs (AMD EPYC, Intel Xeon).", "r²SCAN relaxation, 128 runs (164 atoms): 271 to 3,019 s each on 16 vCPUs (AMD EPYC, Intel Xeon).", "HSE06 single point, 4 runs (164 atoms): 438 to 837 s each on 16 vCPUs (AMD EPYC, Intel Xeon)."]}